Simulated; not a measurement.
{"property": "capture of carriers at a defect's level", "host": "wurtzite AlN", "formula": "AlN", "space_group": "P6_3mc", "defect": "Ge on a site of N", "symbol": "Ge_N", "level": "(+3/+2)", "series": ["Capture at the levels of Ge_N in wurtzite AlN", "Capture at the (+3/+2) level of Ge_N in wurtzite AlN, alone and with a neighbouring defect", "Capture at the (+3/+2) level of defects on a site of N in wurtzite AlN", "Capture at the (+3/+2) level of Ge on an anion's site, in several hosts"], "method": "Every value is calculated by DFT, and not measured, in our plane-wave PAW DFT code. Each is under its method's name: the screened hybrid HSE06; DD-r²SCAN, which is r²SCAN with a share of 1/ε∞ = 0.236 of unscreened exact exchange; the middle-range hybrid HISS; or plain r²SCAN, whose gap is too narrow. The cell has 160 sites, on r²SCAN's lattice, with one mean-value k-point and smooth cutoffs centred on 480 eV (HSE06 and HISS) and 510 eV (DD-r²SCAN and r²SCAN). Each charge's start came from a search of many sites, shapes and spins in r²SCAN and HSE06. HSE06 relaxed those starts. To find two states that a downhill path joins, one charge's structure is then given the other charge and relaxed. Each method relaxed both states at those spins, and followed each along the line through the minima, with closed shells kept unpolarised. Lower electronic states were searched for at both minima's structures, and not at the other points. The points take a looser SCF tolerance than the default, which moved a test's energy by under 0.2 meV. Where the carrier leaves its orbital on the defect, the difference of the two curves is extended as a straight line. Levels have Kumagai and Oba's correction (Phys. Rev. B 89, 195205), and count from that method's own band edges. The ions beyond the cell are added, as a second vibration that a point charge displaces, to the relaxation energies, Huang–Rhys factors, light, barriers and cross-sections. Cross-sections follow Alkauskas, Yan and Van de Walle (Phys. Rev. B 90, 075202), on each method's anharmonic curves. All take HSE06's electron–phonon coupling with the bands within 26 meV of the edge, uncorrected for the cell's charge, and a point charge's Sommerfeld factor at HSE06's harmonic mean mass. That analysis is by our own code. There is no spin–orbit coupling, dispersion term, vibrational entropy or narrowing of the gap by vibrations.", "lab_check": {"result": "This kind missed most of the marks that were set before it was compared with measurements. Only its levels passed. The figures are HSE06's, mostly for Si, Ge and GaN, and no gate oxide or silicon nitride was checked.", "levels": "Passed in HSE06 and DD-r²SCAN, and missed in the other two. 55 of 57 were found, and missed by 0.13 eV on average (10% of the gap), and by up to 0.67. DD-r²SCAN's missed by 0.13, HISS's by 0.18 and r²SCAN's by 0.28. Differences within a host missed by 0.14 eV, which is 90% of their mean size, though those over 0.2 eV had the right sign in 93% of pairs. The only three in oxides (Ga₂O₃ and ZnO) were all about 0.4 eV too shallow (34 to 71% of their depth). HSE06's gaps of GaN and AlN are 8% too narrow, and the other hybrids' 5 to 16% too wide. Oxides' gaps may be further off.", "relaxation_energies": "Missed. 20 were too large by 0.17 eV on average (53% of the measured mean), as an offset and not a factor, and the other hybrids' were larger still. In GaN about 0.07 eV of that comes from how the measured ones are defined. Changes within a host were good to 28%, and those over 0.1 eV had the right sign in 96% of pairs. Ten phonon energies were 37% too low, largely as they leave out the ions beyond the cell.", "light": "Missed. All 16 energies were too low, by 0.45 eV on average (17%; DD-r²SCAN's missed by 12% and HISS's by 11%) and by up to 1.3 in ZnO, though changes over 0.2 eV within a host all had the right sign. Ten widths in GaN were within 11% on average, but their order was unreliable.", "cross_sections": "Missed badly. 30 of 44 got a value. The 16 that release under three times their relaxation energy were off by a median factor of 10, and by up to 10⁵. The other 14 were off by a median factor of about 6,000, and by up to 10¹⁰ or more, nearly all too low, as were all 7 at attractive centres.", "barriers": "Missed. The cross-sections' own had a value for only 11, which missed by 0.02 eV on average, or as much as their size. Of the 16 classical barriers on the curves, 8 were under 0.1 eV, and the rest were 0.12 to 2.3 eV. So a high barrier or a small cross-section here doesn't show that the real capture is slow."}, "known_error": "A random sample, of 69 levels of 25 defects, was repeated in HSE06 in a cell about twice as large, at one k-point. In gaps over 2 eV the levels moved by 0.3% of the gap on average, the relaxation energies by 1.5% of their mean and the barriers by 5% of theirs. In narrower gaps those were 1.3%, 7% and 27%, the last mostly in a few cases. Cross-sections typically moved under twofold, but at worst by over 10⁵ (in Ge). By the later, fuller set of those repeats, about one in nine distances between the minima, and one in seven Huang–Rhys factors, moved by 10% or more. Searching 26 crossings in all coordinates changed their barriers by about 20% of their mean, and lowered 5 by over 0.1 eV. In a small cell, VASP's HSE06 repeated 172 sums of the two relaxation energies to 0.3% of their mean in the wider gaps, and to 0.5% in the narrower. In one more it ended in another electronic state, and was 55% higher. A barrier that rests on an extended curve is rough. Searching 47 defects again, with three times the random moves, found a state that was over 0.1 eV lower at 5 of their 154 stable charges (3%), all in oxides.", "definitions": "Q is the mass-weighted distance along the straight line from the higher charge's minimum (x = 0) to the lower's (x = 1). A charge's relaxation energy is its energy at the other's structure above its own minimum. Its phonon energy is from the cell's curvature along Q about that minimum, and its Huang–Rhys factor counts the phonons in its relaxation. A barrier on the curves is the least classical energy at which the two states meet, with the carrier at its band's edge. Tunnelling or a crossing off the line can make a real activation energy far lower, and a repulsive centre's field adds to it. Marcus's is (released − λ)²/4λ, for the mean relaxation energy λ, where the two are within twofold. A capture is inverted if it releases more than the final charge's relaxation energy. Light's energies are vertical ones, between the level and that band's edge. They're given where they lie in the gap and both charges keep the carrier on the defect, and don't show that it glows. A width is at half height, for a Gaussian. It takes one vibration along the line for all those in the cell, and so is narrower than they would give wherever soft and stiff ones both take part. A cross-section is for direct capture by many phonons alone, into one final structure, and is the coefficient over √(3kT/m), with the density-of-states mass. It leaves out capture through excited or hydrogen-like states, other vibrations, Auger capture and light, so a real one can be far larger. The carrier is taken to be in its band, though many oxides trap holes by themselves. A host's atom between the sites, with an empty site beside it, has sometimes just swung aside by about 1 Å, with its bonds whole. A small v is a vacancy.", "notes_with_values_in_HSE06_unless_they_name_another_method": ["Some of these results are doubtful; see the notes after them."], "band_gap_eV": {"HSE06": 5.59, "DD-r²SCAN": 6.65, "HISS": 6.62, "r²SCAN": 4.91}, "level_above_valence_band_eV": {"HSE06": 0.95, "DD-r²SCAN": 1.35, "HISS": 1.38, "r²SCAN": 0.28}, "distance_between_the_minima_u½Å": {"HSE06": 5.73, "DD-r²SCAN": 5.81, "HISS": 5.91, "r²SCAN": 5.58}, "longest_move_of_an_atom_Å": {"HSE06": 0.61, "DD-r²SCAN": 0.62, "HISS": 0.63, "r²SCAN": 0.59}, "part_of_each_relaxation_energy_from_ions_beyond_the_cell_eV": 0.2, "states": [{"charge": 3, "net_spin_μB": 2, "structure_in_HSE06": "One Al lies between the sites, with 4 N at 1.85 to 1.95 Å, 1 Ge at 2.46 Å and 2 Al at 2.52 to 2.53 Å. A 4-fold site of Al is empty, 1.04 Å from the Al and 1.43 Å from the Ge. Those two atoms are 2.46 Å apart. Of the host's other atoms, these have drawn together: Al–N from 3.08 to 2.20 Å. Of the host's other atoms, these have drawn apart: Al–N from 1.90 to 3.01 Å.", "relaxation_energy_eV": {"HSE06": 0.98, "DD-r²SCAN": 1.09, "HISS": 1.21, "r²SCAN": 0.76}, "phonon_energy_meV": {"HSE06": 36, "DD-r²SCAN": 38, "HISS": 40, "r²SCAN": 34}, "Huang_Rhys_factor": {"HSE06": 23.0, "DD-r²SCAN": 25.0, "HISS": 27.0, "r²SCAN": 18.0}}, {"charge": 2, "net_spin_μB": 3, "structure_in_HSE06": "One Ge lies on a 4-fold site of N, with 4 Al at 2.40 to 2.44 Å and 3 N at 2.96 Å. Of the host's other atoms, these have drawn together: Al–N from 3.08 to 2.11 Å.", "relaxation_energy_eV": {"HSE06": 2.62, "DD-r²SCAN": 2.75, "HISS": 2.85, "r²SCAN": 2.58}, "phonon_energy_meV": {"HSE06": 49, "DD-r²SCAN": 50, "HISS": 51, "r²SCAN": 49}, "Huang_Rhys_factor": {"HSE06": 51.0, "DD-r²SCAN": 53.0, "HISS": 54.0, "r²SCAN": 51.0}}], "electron_capture": {"reaction": "Ge_N(+3) + e⁻ → Ge_N(+2)", "centre": "attractive", "energy_released_eV": {"HSE06": 4.64, "DD-r²SCAN": 5.3, "HISS": 5.23, "r²SCAN": 4.62}, "barrier_on_the_curves_eV": {"DD-r²SCAN": "over 2.5", "HISS": "over 2.5"}, "emitted_light_eV": {"HSE06": 2.03, "DD-r²SCAN": 2.55, "HISS": 2.38, "r²SCAN": 2.04}, "its_width_at_0_K_eV": {"HSE06": 0.5, "DD-r²SCAN": 0.51, "HISS": 0.51, "r²SCAN": 0.51}, "absorbed_light_that_frees_the_carrier_eV": {"DD-r²SCAN": 6.38, "HISS": 6.45}, "doubts_on_the_cross_section": "An attractive centre often captures much faster through its hydrogen-like states.", "direct_multiphonon_cross_section_at_300_K_cm²": {"HSE06": 1.9e-23, "DD-r²SCAN": "under 1e-24", "HISS": "under 1e-24", "r²SCAN": 2.3e-23}, "in_HSE06": {"coupling_eV_per_u½Å": 0.016, "coupling_taken_at": "Ge_N(+2)", "Sommerfeld_factor_at_300_K": 33.0, "coefficient_at_300_K_cm³_per_s": 4e-16, "cross_section_cm²": {"150 K": 1.1e-23, "450 K": 5.7e-23}, "its_activation_energy_near_300_K_eV": 0.05}}, "hole_capture": {"reaction": "Ge_N(+2) + h⁺ → Ge_N(+3)", "centre": "repulsive", "energy_released_eV": {"HSE06": 0.95, "DD-r²SCAN": 1.35, "HISS": 1.38, "r²SCAN": 0.28}, "barrier_rests_on_an_extended_curve_in": "DD-r²SCAN", "barrier_on_the_curves_eV": {"HSE06": 0.0, "DD-r²SCAN": 0.06, "HISS": 0.03}, "emitted_light_eV": {"DD-r²SCAN": 0.26, "HISS": 0.17}, "absorbed_light_that_frees_the_carrier_eV": {"HSE06": 3.57, "DD-r²SCAN": 4.1, "HISS": 4.24, "r²SCAN": 2.86}, "doubts_on_the_cross_section": "A point charge overstates the repulsion of so heavy or weakly screened a carrier.", "direct_multiphonon_cross_section_at_300_K_cm²": {"HSE06": 3e-19, "DD-r²SCAN": 8.5e-20, "HISS": 1.6e-19, "r²SCAN": 3.7e-22}, "its_range_among_the_hybrids_in_decades": 0.5, "in_HSE06": {"coupling_eV_per_u½Å": 0.023, "coupling_taken_at": "Ge_N(+3)", "Sommerfeld_factor_at_300_K": 4.3e-06, "coefficient_at_300_K_cm³_per_s": 2.8e-12, "cross_section_cm²": {"150 K": 7.5e-21, "450 K": 1.6e-18}, "its_activation_energy_near_300_K_eV": 0.12}}, "agreement_between_methods": {"the_level_lies": {"in the gap's lower half": "HSE06, DD-r²SCAN, HISS and r²SCAN"}, "the_lower_barrier_on_the_curves_is": {"the hole's": "HSE06, DD-r²SCAN, HISS and r²SCAN"}, "the_electron's_capture_is": {"inverted": "HSE06, DD-r²SCAN, HISS and r²SCAN"}, "the_hole's_capture_is": {"not inverted": "HSE06 and r²SCAN", "inverted": "DD-r²SCAN and HISS"}, "range_of_λ_among_the_hybrids_as_percent_of_its_mean": 12}, "atoms_in_HSE06": {"orbital_that_takes_the_carrier": "By Löwdin's projections at x = 0.5 and one k-point, which can make like atoms differ, it has 41% on Ge1 (mostly p) and 22% on N1 (mostly p), and 2% on the half of the atoms that is furthest from the defect.", "bonds_and_near_distances_that_change_most_Å_from_+3_to_+2": ["Al5–N1 3.014 → 1.904", "N1–Ge1 1.990 → 2.962", "Al5–N5 2.202 → 2.935", "Al5–Al1 2.863 → 2.608", "Al1–N4 1.951 → 2.114", "Al6–N5 2.058 → 1.924"], "columns": "atom | place at x = 0, in Å from the defect's middle | move to x = 1, in Å | moments at x = 0 and 1, in μB | Bader charges likewise", "nearest_atoms": ["Ge1 | -0.22 0.12 1.27 | 0.29 -0.17 0.21 | 0.85 1.28 | -0.41 -0.98", "Al1 | 0.14 -0.08 -1.15 | -0.06 0.03 0.19 | 0.04 0.10 | 2.48 2.46", "N1 | -1.28 0.74 -0.29 | -0.25 0.15 -0.53 | 0.03 0.09 | -2.16 -2.44", "N2 | 1.70 0.88 -0.86 | -0.01 0.01 0.03 | 0.06 0.09 | -2.44 -2.44", "N3 | 0.09 -1.90 -0.85 | -0.01 0.00 0.03 | 0.06 0.09 | -2.44 -2.44", "N4 | 0.12 -0.06 -3.10 | -0.04 0.02 0.03 | 0.00 0.00 | -2.54 -2.52", "Al2 | -1.90 1.11 2.62 | 0.10 -0.06 -0.11 | 0.14 0.17 | 2.41 2.41", "Al3 | 1.84 1.01 2.43 | 0.11 0.04 0.08 | 0.12 0.17 | 2.41 2.41", "Al4 | 0.05 -2.10 2.43 | 0.02 -0.12 0.08 | 0.12 0.17 | 2.41 2.41", "Al5 | -1.50 0.88 -3.30 | -0.08 0.04 0.57 | 0.00 0.01 | 2.47 2.48", "N5 | -1.46 0.85 -5.50 | -0.02 0.01 -0.16 | 0.00 0.00 | -2.51 -2.48", "Al6 | -1.47 0.85 -7.56 | 0.00 0.00 -0.03 | 0.00 0.00 | 2.48 2.48"]}, "curves_in_HSE06": {"columns": "x | Q in u½Å | the cell's energy in eV above its own minimum, of Ge_N(+3) | of Ge_N(+2). Brackets mark a point that the curve leaves out, as one charge's electrons are changing their state there or before it, and a dash one that wasn't obtained.", "points": ["-0.47 | -2.69 | 2.682 | 6.305", "-0.38 | -2.19 | 1.459 | 4.937", "-0.28 | -1.59 | 0.620 | 3.876", "-0.22 | -1.29 | 0.365 | 3.488", "0.00 | 0.00 | 0.000 | 2.416", "0.17 | 0.96 | 0.092 | 1.882", "0.33 | 1.91 | 0.265 | 1.412", "0.50 | 2.87 | 0.425 | 0.964", "0.67 | 3.82 | 0.537 | 0.537", "0.83 | 4.78 | 0.624 | 0.173", "1.00 | 5.73 | 0.784 | 0.000", "1.16 | 6.66 | (1.230) | 0.289", "1.22 | 7.02 | (1.603) | 0.632", "1.31 | 7.52 | – | 1.457", "1.39 | 7.96 | – | 2.671"]}, "host_crystal": {"primitive_cell_Å": ["3.1071 0.0000 0.0000", "-1.5536 2.6908 0.0000", "0.0000 0.0000 4.9789"], "supercell_matrix": [[-4, 0, 0], [1, -2, 2], [2, 5, 0]], "nearest_image_Å": 12.4, "means_over_directions_in_r²SCAN": {"optical_permittivity": 4.24, "static_permittivity": 8.23, "mean_longitudinal_optical_phonon_meV": 113}, "masses_of_one_band_and_valley_in_HSE06": {"electron": {"density_of_states": 0.3, "harmonic_mean": 0.3}, "hole": {"density_of_states": 1.6, "harmonic_mean": 0.64}}}, "notes_on_the_results": {"notes_with_values_in_HSE06_unless_they_name_another_method": ["Ge_N(+3) is never the lowest charge (a negative U), by at least 0.11 eV: +5 and +2 are equal at 1.07 eV from the valence band's edge.", "At the other charge's structure Ge_N(+2) has a lower electronic state than the one whose values are given: by 1.32 eV in HSE06 (net spin 1 μB), 1.50 eV in HISS (net spin 1 μB) and 1.20 eV in r²SCAN (net spin 1 μB).", "In HSE06, DD-r²SCAN and HISS an atom moves by over 0.6 Å, so one straight vibration describes the change only roughly."]}, "run_times": ["HSE06 relaxation and search for lower electronic states in our DFT code, 3 runs (160 atoms): 15 to 19 s each on one H100.", "HSE06 in our DFT code: both charges' relaxations, the points of both curves, and the searches for lower electronic states (160 atoms): 144 s on one H100.", "HSE06 relaxation of the perfect supercell, and band edges in the primitive cell, in our DFT code (160 atoms): 16 s on one H200.", "HSE06 electron–phonon couplings with the band edges in our DFT code (160 atoms): 87 s on one H100.", "DD-r²SCAN in our DFT code: both charges' relaxations, the points of both curves, and the searches for lower electronic states (160 atoms): 191 s on one H100.", "DD-r²SCAN relaxation of the perfect supercell, and band edges in the primitive cell, in our DFT code (160 atoms): 17 s on one H200.", "HISS in our DFT code: both charges' relaxations, the points of both curves, and the searches for lower electronic states (160 atoms): 188 s on one H100.", "HISS relaxation of the perfect supercell, and band edges in the primitive cell, in our DFT code (160 atoms): 34 s on one H200.", "r²SCAN in our DFT code: both charges' relaxations, the points of both curves, and the searches for lower electronic states (160 atoms): 459 s on 32 vCPUs (AMD EPYC).", "r²SCAN relaxation of the perfect supercell, and band edges in the primitive cell, in our DFT code (160 atoms): 12 s on one H200."]}